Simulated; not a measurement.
{"material": "amorphous SiO₂/largely crystalline HfO₂ with an oxide layer of 75% La and 25% Lu", "family": "dipole layers between amorphous silica and largely crystalline hafnia", "design": {"dopant": "Lu", "codopant": "La", "share": 75}, "added_cations_1e14_per_cm2": {"La": 5.44, "Lu": 1.81}, "method": "Learned potentials made this structure. NEP89 quenched the two films, and PET-MAD relaxed them, and then, with every mass set to 25 u, melted the middle of the stack at 5000 K, held it at 3200 K for 4.5 ps, cooled it to 1400 K in 9 ps and then to 100 K, and relaxed it. r²SCAN at 500 eV (PAW, Γ point, dipole correction) then relaxed it for up to 12 steps, towards 0.12 eV/Å. Atoms tagged 0 stayed where the potentials put them, and those tagged 2 moved as one body. The undoped stacks' and crystalline oxides' values were calculated beforehand in the DFT code, with the same PAW files. A threshold shift is the vacuum step of a blank, which is the same stack with a layer of HfO₂, less this stack's.", "check_against_measurements": "This method missed its check: for six elements, differences between mean shifts were 0.32 V off, where 0.25 was allowed and predicting no change gives 0.44. That supports a large change's direction, and not its size. The other quantities are unchecked. No measured shift was compared for Lu.", "limits": "There is no silicon channel, gate metal or fixed charge, and the layer was put at the interface by hand. The potentials have no explicit long-range electrostatics. PET-MAD's energies favour large dipoles more than r²SCAN's do, so it probably exaggerates differences between layers. The slab's free faces can set its gap. The melt's height is fixed by an assumed volume for each oxide, which the added thickness mostly repeats.", "note": "This is one small glass. Its step scatters from glass to glass by 0.6 to 1.2 V, depending on the layer, so only the mean of many is a prediction. A state's shares are as the DFT code divides it among the atoms, and another division would give other shares.", "zero_of_the_shifts": "The blank only adds HfO₂ to HfO₂, which should shift nothing, yet its vacuum step lies 0.26 ± 0.05 V from that of the stack with no layer, for an unknown cause. So the zero of these shifts is unsure by about that much, and those from the blank were mostly more negative than the measured ones.", "threshold_shift_of_all_cells_V": {"mean": -0.518, "standard_error": 0.065, "cells": 128, "mean_from_the_stack_with_no_layer": -0.254}, "r2SCAN": {"vacuum_step_hafnia_less_silica_eV": -0.585, "slab_gap_eV": 4.381, "highest_filled_state_shares": {"O": 0.91, "Si": 0.0, "Hf": 0.02, "La": 0.03, "Lu": 0.04}, "lowest_empty_state_shares": {"O": 0.4, "Si": 0.0, "Hf": 0.55, "La": 0.05, "Lu": 0.0}, "threshold_shift_V": -0.211, "largest_force_left_eV_per_angstrom": 0.103, "dopants": {"La": {"effective_coordination_number": 5.2, "oxygen_bond_angstrom": 2.42, "share_of_its_oxygens_on_Si": 0.28, "share_of_its_oxygens_on_Hf": 0.72}, "Lu": {"effective_coordination_number": 4.96, "oxygen_bond_angstrom": 2.206, "share_of_its_oxygens_on_Si": 0.4, "share_of_its_oxygens_on_Hf": 0.5}}, "Si_O_Si_bridges": 44, "oxygens_on_one_Si": 8, "O_O_bonds": 0}, "structure_from_the_learned_potentials": {"cell_angstrom": [10.5, 10.5, 29.0], "elements": "O Si O O Si O O O Si O O O Si Si O O Si O O Si Si Si O O O O O O O Si Si O O Si O Si Si O Si O O O O O O O Si O O Si O Si O Si O Si O O O Si O O O Si O O Si Si O O O O O O Hf O O Hf O Hf O Hf O O Hf O O O O O O Hf O O Hf Hf O O Hf O Hf O O O O O O Hf Hf Hf O Hf O Hf Hf O Hf O O O O Hf O O O Hf Hf O O Hf O O O Hf O O Hf O O O Hf O O O La O O O La O O Lu La O O O O O La La O Lu O La", "tags": "11101001111001111000000001101101110011010000100011111010011010010000101122212222121121212211212111112211211111222112112211221221122212111222122111111111111111111111", "positions_angstrom": [[7.912, 7.806, 15.304], [10.354, 0.024, 10.926], [5.97, 6.169, 8.88], [5.727, 4.44, 7.099], [1.788, 8.368, 11.562], [9.86, 3.636, 5.699], [4.069, 10.345, 7.438], [8.355, 9.12, 12.629], [1.84, 2.76, 12.95], [6.808, 3.916, 9.508], [4.593, 6.727, 11.957], [3.89, 1.062, 5.095], [5.192, 7.603, 5.883], [6.009, 2.641, 10.032], [0.536, 5.426, 10.091], [3.118, 5.916, 9.07], [1.539, 6.378, 9.171], [2.062, 2.992, 5.448], [9.553, 6.292, 5.857], [6.739, 4.906, 8.256], [4.602, 10.347, 5.892], [10.162, 10.208, 6.325], [0.714, 2.523, 7.635], [4.682, 3.587, 5.011], [3.867, 2.398, 7.354], [7.146, 2.039, 11.051], [4.62, 2.944, 10.811], [0.279, 1.008, 5.528], [8.974, 2.233, 9.197], [8.504, 8.642, 9.146], [3.622, 2.554, 5.734], [1.526, 7.788, 10.022], [4.951, 0.925, 12.312], [4.59, 8.166, 11.301], [6.201, 0.14, 6.06], [4.479, 6.776, 8.727], [7.41, 8.069, 11.852], [0.639, 1.116, 9.984], [4.22, 1.172, 8.38], [3.488, 0.881, 9.792], [7.399, 4.626, 5.123], [4.439, 8.884, 5.185], [8.222, 4.952, 7.57], [5.248, 6.187, 5.089], [5.745, 1.561, 8.859], [1.017, 6.368, 7.565], [5.783, 4.693, 5.506], [9.318, 7.638, 8.193], [10.071, 5.331, 12.914], [0.199, 4.738, 11.536], [3.268, 9.032, 11.69], [3.879, 1.498, 11.278], [9.28, 1.01, 11.677], [8.778, 4.847, 6.024], [5.978, 8.912, 11.806], [7.301, 9.563, 6.563], [8.658, 9.953, 5.784], [1.651, 4.097, 11.949], [1.53, 7.276, 12.7], [10.303, 7.266, 6.949], [9.483, 9.559, 10.018], [10.142, 0.188, 7.879], [4.367, 7.405, 7.254], [8.734, 2.286, 10.805], [7.586, 9.566, 8.165], [0.325, 8.695, 6.295], [10.347, 1.604, 8.646], [0.586, 2.57, 6.02], [9.462, 3.61, 11.364], [6.732, 8.081, 6.16], [0.772, 9.625, 11.874], [4.55, 8.076, 9.69], [8.673, 9.454, 21.974], [5.174, 6.731, 22.174], [1.674, 8.206, 23.56], [3.436, 5.424, 20.388], [3.415, 1.81, 23.983], [10.42, 0.369, 22.453], [5.167, 4.202, 21.977], [10.42, 5.618, 22.46], [1.943, 2.815, 18.778], [5.176, 8.205, 23.564], [9.788, 3.022, 15.778], [5.226, 5.585, 18.195], [6.921, 0.367, 22.461], [6.787, 5.426, 20.31], [6.919, 1.807, 23.988], [8.391, 2.744, 18.812], [10.424, 9.501, 23.927], [1.671, 6.731, 22.172], [8.695, 7.862, 18.651], [8.432, 3.84, 16.999], [1.67, 1.482, 22.168], [0.08, 7.102, 16.147], [8.668, 2.954, 23.564], [1.66, 9.755, 19.709], [2.753, 5.59, 15.576], [8.137, 4.881, 15.045], [6.677, 6.266, 14.54], [3.454, 0.271, 20.308], [1.668, 2.953, 23.561], [6.927, 9.501, 23.937], [10.252, 4.45, 17.865], [5.412, 4.739, 14.283], [3.423, 7.061, 23.983], [1.8, 5.969, 18.097], [2.131, 0.025, 18.005], [3.436, 1.523, 18.363], [8.483, 9.526, 19.751], [9.168, 3.468, 13.938], [10.42, 1.806, 23.984], [3.421, 5.618, 22.458], [8.672, 6.732, 22.173], [10.131, 6.546, 17.915], [1.868, 6.608, 19.918], [8.67, 1.484, 22.171], [6.813, 1.501, 18.465], [3.286, 8.219, 19.654], [3.426, 9.503, 23.935], [10.425, 7.059, 23.988], [0.111, 5.633, 20.299], [6.89, 6.787, 18.808], [5.179, 9.452, 21.978], [5.171, 1.48, 22.174], [6.778, 2.623, 16.763], [8.674, 8.205, 23.561], [6.92, 5.617, 22.462], [6.902, 0.346, 20.297], [5.132, 2.6, 19.218], [3.42, 0.368, 22.458], [6.911, 4.249, 23.938], [1.677, 9.452, 21.974], [7.879, 10.336, 17.948], [5.168, 2.955, 23.563], [5.278, 7.49, 15.334], [0.65, 8.096, 19.216], [5.083, 9.362, 19.737], [8.662, 4.204, 21.98], [6.925, 7.057, 23.989], [1.668, 4.202, 21.978], [5.092, 4.458, 19.832], [10.413, 4.249, 23.934], [3.416, 4.252, 23.935], [6.8, 8.304, 20.22], [3.341, 5.549, 13.39], [7.405, 6.712, 12.725], [5.134, 0.21, 18.163], [3.62, 2.352, 16.6], [10.464, 3.266, 19.89], [8.117, 5.744, 17.59], [5.626, 8.198, 18.002], [6.965, 0.384, 12.881], [5.267, 2.445, 14.883], [6.24, 0.165, 14.835], [7.66, 2.306, 13.654], [2.445, 1.628, 11.991], [10.324, 0.128, 20.229], [2.924, 3.2, 14.045], [1.69, 3.778, 16.459], [9.861, 7.475, 14.067], [7.759, 7.767, 10.29], [6.637, 9.178, 16.234], [0.404, 2.459, 13.536], [3.687, 7.069, 16.982]]}, "structure_after_r2SCAN": {"cell_angstrom": [10.5, 10.5, 29.0], "elements": "O Si O O Si O O O Si O O O Si Si O O Si O O Si Si Si O O O O O O O Si Si O O Si O Si Si O Si O O O O O O O Si O O Si O Si O Si O Si O O O Si O O O Si O O Si Si O O O O O O Hf O O Hf O Hf O Hf O O Hf O O O O O O Hf O O Hf Hf O O Hf O Hf O O O O O O Hf Hf Hf O Hf O Hf Hf O Hf O O O O Hf O O O Hf Hf O O Hf O O O Hf O O Hf O O O Hf O O O La O O O La O O Lu La O O O O O La La O Lu O La", "tags": "11101001111001111000000001101101110011010000100011111010011010010000101122212222121121212211212111112211211111222112112211221221122212111222122111111111111111111111", "positions_angstrom": [[7.866, 7.891, 15.292], [10.352, 0.049, 10.923], [5.978, 6.178, 8.863], [5.727, 4.44, 7.099], [1.785, 8.39, 11.529], [9.86, 3.636, 5.699], [4.069, 10.345, 7.438], [8.372, 9.171, 12.621], [1.785, 2.772, 12.926], [6.79, 3.916, 9.503], [4.659, 6.733, 11.996], [3.89, 1.062, 5.095], [5.192, 7.603, 5.883], [5.99, 2.644, 10.034], [0.521, 5.489, 10.091], [3.117, 5.915, 9.067], [1.543, 6.405, 9.165], [2.062, 2.992, 5.448], [9.553, 6.292, 5.857], [6.739, 4.906, 8.256], [4.602, 10.347, 5.892], [10.162, 10.208, 6.325], [0.714, 2.523, 7.635], [4.682, 3.587, 5.011], [3.867, 2.398, 7.354], [7.136, 2.053, 11.039], [4.593, 2.952, 10.793], [0.279, 1.008, 5.528], [8.956, 2.217, 9.168], [8.515, 8.653, 9.147], [3.622, 2.554, 5.734], [1.55, 7.835, 9.978], [4.962, 0.933, 12.278], [4.61, 8.163, 11.318], [6.201, 0.14, 6.06], [4.479, 6.776, 8.727], [7.427, 8.117, 11.851], [0.644, 1.136, 9.981], [4.22, 1.172, 8.38], [3.474, 0.884, 9.786], [7.399, 4.626, 5.123], [4.439, 8.884, 5.185], [8.222, 4.952, 7.57], [5.248, 6.187, 5.089], [5.741, 1.56, 8.858], [1.017, 6.368, 7.565], [5.783, 4.693, 5.506], [9.318, 7.638, 8.193], [10.069, 5.319, 12.902], [0.176, 4.744, 11.502], [3.279, 9.01, 11.712], [3.865, 1.502, 11.275], [9.269, 1.038, 11.651], [8.778, 4.847, 6.024], [5.989, 8.942, 11.797], [7.301, 9.563, 6.563], [8.658, 9.953, 5.784], [1.623, 4.078, 11.878], [1.48, 7.272, 12.631], [10.303, 7.266, 6.949], [9.497, 9.568, 10.007], [10.142, 0.188, 7.879], [4.367, 7.405, 7.254], [8.717, 2.306, 10.776], [7.586, 9.566, 8.165], [0.325, 8.695, 6.295], [10.347, 1.604, 8.646], [0.586, 2.57, 6.02], [9.427, 3.659, 11.272], [6.732, 8.081, 6.16], [0.792, 9.659, 11.852], [4.556, 8.06, 9.707], [8.584, 9.625, 21.972], [5.085, 6.902, 22.171], [1.585, 8.377, 23.557], [3.358, 5.601, 20.39], [3.326, 1.981, 23.981], [10.331, 0.54, 22.451], [5.078, 4.373, 21.974], [10.331, 5.789, 22.458], [1.907, 2.991, 18.821], [5.087, 8.376, 23.562], [9.782, 3.155, 15.765], [5.136, 5.743, 18.198], [6.832, 0.538, 22.458], [6.691, 5.594, 20.312], [6.83, 1.978, 23.986], [8.344, 2.872, 18.797], [10.335, 9.672, 23.924], [1.582, 6.902, 22.169], [8.613, 8.001, 18.665], [8.402, 3.969, 16.985], [1.581, 1.653, 22.165], [0.012, 7.172, 16.166], [8.579, 3.125, 23.562], [1.577, 9.923, 19.692], [2.675, 5.763, 15.529], [8.114, 5.002, 15.031], [6.619, 6.352, 14.526], [3.372, 0.444, 20.305], [1.579, 3.124, 23.558], [6.838, 9.672, 23.934], [10.192, 4.584, 17.876], [5.351, 4.824, 14.302], [3.334, 7.232, 23.981], [1.749, 6.111, 18.103], [2.044, 0.209, 18.003], [3.374, 1.688, 18.384], [8.403, 9.682, 19.746], [9.139, 3.547, 13.934], [10.331, 1.978, 23.982], [3.332, 5.789, 22.456], [8.584, 6.903, 22.17], [10.045, 6.682, 17.95], [1.802, 6.786, 19.912], [8.581, 1.655, 22.169], [6.746, 1.662, 18.457], [3.205, 8.396, 19.65], [3.337, 9.675, 23.932], [10.336, 7.23, 23.985], [0.026, 5.824, 20.282], [6.806, 6.94, 18.808], [5.09, 9.623, 21.976], [5.082, 1.651, 22.172], [6.736, 2.768, 16.746], [8.586, 8.376, 23.559], [6.832, 5.788, 22.459], [6.822, 0.505, 20.289], [5.085, 2.77, 19.221], [3.332, 0.539, 22.455], [6.822, 4.421, 23.936], [1.588, 9.624, 21.971], [7.802, 10.477, 17.944], [5.079, 3.126, 23.56], [5.25, 7.596, 15.338], [0.585, 8.267, 19.172], [5.013, 9.534, 19.736], [8.573, 4.375, 21.978], [6.836, 7.228, 23.986], [1.579, 4.373, 21.975], [5.003, 4.625, 19.838], [10.324, 4.42, 23.932], [3.328, 4.424, 23.932], [6.716, 8.458, 20.217], [3.272, 5.595, 13.363], [7.438, 6.766, 12.735], [5.06, 0.379, 18.163], [3.566, 2.518, 16.625], [10.396, 3.413, 19.908], [8.035, 5.856, 17.614], [5.545, 8.364, 18.0], [6.972, 0.447, 12.895], [5.204, 2.535, 14.909], [6.205, 0.259, 14.834], [7.631, 2.399, 13.632], [2.447, 1.622, 12.023], [10.241, 0.299, 20.226], [2.823, 3.269, 14.046], [1.641, 3.964, 16.511], [9.809, 7.5, 14.074], [7.768, 7.786, 10.292], [6.612, 9.281, 16.231], [0.321, 2.475, 13.447], [3.618, 7.228, 16.961]]}, "run_times": ["melt and quench of 2 cells with the learned potential PET-MAD, 64 runs (164 atoms): 2,238 to 6,788 s each on 4 vCPUs (AMD EPYC, Intel Xeon).", "r²SCAN relaxation, 128 runs (164 atoms): 142 to 1,430 s each on 16 vCPUs (AMD EPYC, Intel Xeon).", "HSE06 single point, 4 runs (164 atoms): 454 to 847 s each on 16 vCPUs (AMD EPYC, Intel Xeon)."]}